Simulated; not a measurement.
{"formula": "V2F7", "space_group": "C2/c", "property": "electric field gradients and quadrupole couplings", "method": {"name": "r²SCAN+U (U = 1 eV on V)", "program": "dft", "known_error": "In our tests on 74 crystals, none a known magnet or with a U, 83 quadrupole couplings lay typically 10% from the measured ones, but small ones can be far off, and in four salts with nearly degenerate d orbitals Fe's Mössbauer splittings were mostly 1.6 to 3 times too large."}, "notes": ["The gradients are for atoms at rest. Vzz is the tensor's principal value of largest size. A coupling is the size of eQVzz/h, for the isotope's tabulated quadrupole moment Q (Stone, IAEA, INDC(NDS)-0833, 2021). A site's number counts its element's sites in the structure's order.", "The gradients are those of the magnetic state, whose order, uneven filling of the orbitals or slight distortion can give a site a gradient or an asymmetry that the structure's symmetry forbids. Where it makes a site's atoms differ, the largest is given. An NQR line leaves out the hyperfine field of that order, which would split it.", "The remaining notes are on the crystal's structure and ground state.", "In our tests on five chlorides and bromides, the gap in r²SCAN with a U was up to 1.5 eV too narrow. We have tested no fluoride, whose gap may be several eV too narrow.", "r²SCAN+U can choose the wrong magnetic order, or give one to a crystal that really has none.", "With a U, an order of the d orbitals can distort a crystal far more than it really does."], "caution": "The crystal's structure or ground state is in some doubt; see the notes after the results.", "structure": {"cell": {"a": 12.975, "b": 6.544, "c": 7.307, "beta": 123.98}, "sites": [["V", "4a", 0, 0, 0], ["V", "4c", 0.25, 0.25, 0], ["F", "4e", 0, 0.0992, 0.25], ["F", "8f", 0.1229, 0.2018, 0.0545], ["F", "8f", 0.1312, 0.1923, 0.6933], ["F", "8f", 0.2098, 0.4932, 0.4532]], "relaxed_in": "r²SCAN+U (U = 1 eV on V)", "starting_structure": "a calculated one from the Materials Project"}, "values": {"sites": {"V1": {"Vzz_1e21_V_per_m2": 8.12, "asymmetry": 0.31, "Vzz_axis": "at 49° to its shortest bond (to F)", "isotope": "51V", "quadrupole_coupling_size_MHz": 10.2, "highest_NQR_line_MHz": 2.17}, "V2": {"Vzz_1e21_V_per_m2": -2.8, "asymmetry": 0.18, "Vzz_axis": "towards a neighbouring F", "isotope": "51V", "quadrupole_coupling_size_MHz": 3.52, "highest_NQR_line_MHz": 0.753}, "F1": {"Vzz_1e21_V_per_m2": 9.81, "asymmetry": 0.07}, "F2": {"Vzz_1e21_V_per_m2": 10.8, "asymmetry": 0.13}, "F3": {"Vzz_1e21_V_per_m2": 11.3, "asymmetry": 0.3}, "F4": {"Vzz_1e21_V_per_m2": 2.74, "asymmetry": 0.05}}}, "ground_state": {"method": "r²SCAN+U", "program": "dft", "energy_above_hull_meV_per_atom": 7, "magnetic_order": "antiferromagnetic"}, "notes_on_the_results": {"notes": ["By Löwdin's projections, V1's d orbitals hold 3.03 electrons, and dxy + dx²−y² − (dxz + dyz)/2 − dz² is +0.52, with z along the axis of Vzz; V2's d orbitals hold 2.93 electrons, and dxy + dx²−y² − (dxz + dyz)/2 − dz² is +0.47, with z along the axis of Vzz. These counts move charge from anions to cations, so they compare only between sites with like neighbours, and to about 0.03 electron. A positive imbalance makes Vzz more positive, but uneven p orbitals, which aren't counted, often outweigh it.", "The remaining notes are on the crystal's structure and ground state.", "The crystal's relaxation began in space group Imma with 18 atoms in the primitive cell, and didn't keep that symmetry.", "The electrons with a U may settle in several states, and this is the lowest that a search found in this cell."]}, "run_times": {"this_property": ["r²SCAN+U single point with electric field gradients (18 atoms, 144 k-points, spin-polarised): 38 s on 16 vCPUs (AMD EPYC).", "r²SCAN+U single point (18 atoms, 144 k-points, spin-polarised): 52 s on 16 vCPUs (AMD EPYC).", "Together these used 24 vCPU-minutes."]}}